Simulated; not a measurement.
{"formula": "Ca2Si", "space_group": "Pnma", "property": "point defect", "of": {"defect": "Si vacancy"}, "method": {"name": "HSE06 supercell at one k-point, with the atoms held where r²SCAN left them after a search in PBEsol, and corrected for its size", "program": "VASP 6.6.1, with our DFT code for the band gap and the permittivities, our DFT code for the step to the valence-band top, and pydefect 0.10.1 for the correction", "known_error": "Seven anion vacancies' levels were 0.5 eV from measured ones on average. Any check of this hybrid's levels against measurement, here or in the notes, used r²SCAN's step from the supercell's highest filled level to the valence-band top. None was repeated with the hybrid's own step, which is used here. That step is calculated in our DFT code, and is taken to be the same in VASP."}, "caution": "Some of these results are doubtful; see the notes after them.", "values": {"host_band_gap_eV": 0.71, "stable_charges": [2, 1, 0], "further_charges_may_be_stable": true, "transition_levels": [{"charges": "+2/+1", "above_valence_band_eV": 0.5, "below_conduction_band_eV": 0.21}, {"charges": "+1/0", "above_valence_band_eV": null, "below_conduction_band_eV": null}]}, "structure": {"cell": {"a": 7.619, "b": 4.815, "c": 9.007}, "sites": [["Ca", "4c", 0.0194, 0.25, 0.1776], ["Ca", "4c", 0.1537, 0.25, 0.5751], ["Si", "4c", 0.2534, 0.25, 0.8958]], "relaxed_in": "r²SCAN", "starting_structure": "a calculated one from the Materials Project"}, "ground_state": {"method": "r²SCAN", "program": "our DFT code", "energy_above_hull_meV_per_atom": 0, "magnetic_order": "none"}, "notes_on_the_results": {"notes": ["Charges from +4 to 0 were calculated, in a supercell of 48 atoms whose images lie 11.8 Å apart. There, at one mean-value k-point, away from Γ, VASP relaxed eleven defect structures with PBEsol, and then, with r²SCAN, the best at each charge that the defect held. A relaxation stops, often at its first step in the second functional, once it is predicted to gain under 4 meV more in the first or 8 meV in the second, and that gain is counted. One that runs out of steps may have up to 50 meV left. The size correction (after Kumagai and Oba) uses a static permittivity of 23 to 27 by axis, from our DFT code's perturbation theory with r²SCAN. That functional gives this crystal a direct gap of only 0.54 eV, so the permittivity is a rough one, from a coarse k-mesh that avoids the points of high symmetry.", "VASP then ran HSE06 on four of the defect's structures and on the perfect cell, with the atoms held. Those are the states that were stable in r²SCAN or might become so, and the hybrid hasn't tested any other charge. The valence-band top is the perfect cell's highest level, moved by HSE06's own step from its k-point to the true top, and the gap of 0.7 eV is HSE06's by our DFT code. The step from the perfect cell's highest filled level to the valence-band top is 0.17 eV, by two HSE06 runs in our DFT code on r²SCAN's structures: the perfect supercell at its one k-point, and the crystal's own cell on a k-mesh. Having only one k-point shifts that level, usually downwards through the exact exchange, and counting the step from it cancels that error.", "As the Fermi level rises through the gap, the defect's charge goes from +2 to +1, then 0. (+2/+1) lies 0.50 eV above the valence-band top and 0.21 eV below the conduction-band bottom. (+1/0) isn't settled: at a charge of 0, a further electron may well be held like the one before it, but this method can't show by how much. It isn't known whether the defect can turn negative.", "Counting from the valence-band top, the study from r²SCAN's energies, in the same gap, has (+2/+1) at 0.41 eV; (+1/0) at 0.71 eV.", "At a charge of +2, its 9 nearest Ca (at first 2.98 to 3.56 Å away) move by up to 0.2 Å outwards and 0.1 Å inwards. At a charge of +1, with one unpaired electron and 68% of the atoms' spin on five Ca, its 9 nearest Ca (at first 2.98 to 3.56 Å away) move by up to 0.2 Å outwards and 0.2 Å inwards.", "These further numbers aren't settled. By HSE06's own states, at +3, +2, +1 and 0, (+1/0) lies 0.01 eV inside the conduction band. The energy of so spread an electron depends on the cell. At its one k-point, the perfect crystal's lowest empty level lies 0.42 eV above the conduction-band bottom, and the electron gains up to 0.10 eV by exchange with itself.", "The remaining notes are on the crystal's structure and ground state.", "At its size, the gap in r²SCAN is typically 20 to 40% too narrow, by our tests, and can be under half the real one."]}, "run_times": {"this_property": ["Our DFT code, r²SCAN single point (12 atoms, 45 k-points): 7 s on 4 vCPUs (AMD EPYC).", "Our DFT code, HSE06 single point with band energies (12 atoms, 54 k-points, bands at 2 k-points): 88 s on 16 vCPUs (AMD EPYC).", "Our DFT code, r²SCAN single point with band energies (12 atoms, 72 k-points, bands at 4 k-points): 14 s on 4 vCPUs (AMD EPYC).", "Our DFT code, r²SCAN DFPT permittivity and Born charges with their ground state (12 atoms, 45 k-points): 2.3 min on 16 vCPUs (AMD EPYC).", "Our DFT code, r²SCAN DFPT Γ-point phonons with their ground state (12 atoms, 45 k-points): 6.8 min on 16 vCPUs (AMD EPYC).", "pydefect, finite-size charge corrections, 15 runs: 2 s each on 4 vCPUs, summing to 30 s.", "Our DFT code, HSE06 single point of the perfect supercell for the step to the valence-band top (48 atoms, 1 k-point): 20 s on 16 vCPUs (Intel Xeon).", "Our DFT code, HSE06 single point with band edges for the step to the valence-band top (12 atoms, 60 k-points): 24 s on 16 vCPUs (Intel Xeon).", "Its runs, timed or not, include those on the perfect crystal, and the semilocal search for the defect's structures."]}}